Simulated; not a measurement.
{"reaction": "SnCl2 → SnCl + Cl", "what": "Loss of Cl from tin dichloride as a radical, in the gas", "about": "Each species is calculated as one uncharged molecule in vacuum, in its lowest form found, whatever its form in a real solid, liquid or vapour. Molecules are chosen to fill series, and some have never been made.", "series": ["Loss of Cl from MCl2 as a radical, in the gas", "Loss of X from SnX2 as a radical, in the gas", "Loss of Cl from SnClₙ as a radical, in the gas"], "method": {"program": "The DFT code, in Gaussian basis sets, with all electrons and scalar relativity (X2C).", "structures": "Shapes, conformers and spins were searched with the learned potential OrbMol-v2. The lowest few of each spin were then relaxed in PBE0-D3(BJ), which also gave the harmonic vibrations. That used x2c-TZVPPall on C and H, and the energies' basis on other atoms.", "energies": "Single points on those structures, each with a search for lower electronic states, in x2c-TZVPPall (quadruple zeta from K on) with added diffuse functions, and with no counterpoise correction. Open shells are unrestricted, and so is a singlet where that lowers it. Each species has the spin that is lowest in ωB97M-V, which is the main method. ωB97M(2) is a double hybrid.", "CCSD(T)": "On restricted Hartree–Fock orbitals, in x2c-TZVPPall, plus MP2's change on going to x2c-QZVPPall with added diffuse functions. Hf to Hg instead have cc-pwCVTZ-PP and cc-pwCVQZ-PP, with core potentials. The valence is correlated, with any shells just under it, and the rest is frozen. It isn't extrapolated to a complete basis.", "thermal_terms": "An ideal gas at 1 bar, of rigid rotors with PBE0-D3(BJ)'s unscaled harmonic vibrations. The entropy of modes under about 100 cm⁻¹ is damped by Grimme's formula. Only one conformer counts, so entropies and free energies of floppy molecules are rough. All the methods share these terms, and the spin–orbit shift.", "charges_and_bond_orders": "Intrinsic charges and spin populations come from the DFT code's own form of intrinsic atomic orbitals, and bond orders are Wiberg–Mayer indices in similar orbitals.", "spin_orbit_coupling": "Its shift is that of self-consistent two-component PBE0, in a triple-zeta basis with spin–orbit core potentials on heavy atoms. A light degenerate radical has its first-order lowering instead, and a free F, Cl or Br atom has its hydride's shift plus that lowering (an atom's from the DFT code's built-in PBE atom)."}, "check_against_measurements": "On 36 measured main-group bond enthalpies (nearly all to H, halogens or alkyls, and none of them to Ga or In), ωB97M-V is off by a mean of 10 kJ/mol (3.1%), and passes the marks that were set beforehand. Its changes between like molecules are 18% off, and 40 of the 40 clear ones have the right sign. The other methods' mean errors are PBE0-D3(BJ) 4.7% on 39, r²SCAN-D4 5.4% on 39, ωB97M(2) 3.3%, CCSD(T) 3.3% on 38. Cases that the two ωB97M functionals were probably fitted to don't count for those.", "check_of_the_search": "Of 139 random reactions that were searched again, with 2.5 times the effort and other random starts, 0 of 263 species and 2 of 32 saddles came out over 4 kJ/mol lower. The largest fall in a barrier was 41 kJ/mol (13%). The reaction enthalpies moved by a mean of 0.1 kJ/mol (0.04%). That leaves out 1 whose repeat hadn't ended.", "doubts": ["SnCl has a degenerate ground state, whose spin–orbit lowering (about 13 kJ/mol to first order) is treated only roughly, and may be missed in part or wholly. Every method shares that error."], "products_less_reactants": {"enthalpy_at_298_K_kJ_per_mol": {"ωB97M-V": 379.1, "PBE0-D3(BJ)": 379.8, "r²SCAN-D4": 385.0, "ωB97M(2)": 379.2, "CCSD(T)": 372.3}, "agreement": "The 5 values agree on its sign. They span 13 kJ/mol, or 3% of ωB97M-V's.", "its_parts_kJ_per_mol": {"ωB97M-V electronic energy": 400.3, "spin–orbit shift": -20.7, "PBE0-D3(BJ) zero-point energy": -2.8, "heating to 298 K": 2.2}, "PBE0-D3(BJ)_entropy_at_298_K_J_per_mol_K": 113, "ωB97M-V_Gibbs_energy_at_1_bar_kJ_per_mol": {"298 K": 345, "500 K": 322, "700 K": 298}, "D3(BJ)_dispersion's_part_of_PBE0's_value_kJ_per_mol": 5.0}, "the_broken_bond_in_PBE0-D3(BJ)": {"ligand": "Cl", "distances_Å": {"Sn–Cl": 2.364}, "bond_order": 0.95, "relaxed_force_constant_N_per_m": 193, "ligand's_intrinsic_charge_e": -0.39, "ligand's_Bader_charge_e": -0.61, "electronic_energy_to_part_the_unrelaxed_fragments_kJ_per_mol": 400, "their_relaxation_afterwards_kJ_per_mol": {"the rest": 0, "the ligand": 0}}, "ceilings_on_the_rate": {"method": "A rough ceiling, as no path was searched: the equilibrium constant, times the rate at which the two products would rejoin if every collision of hard spheres 5 Å across did so, and at most kT/h. A barrier to rejoining, a change of spin or the need to line up makes the real rate lower, perhaps by powers of ten. It's the forward rate alone, in the high-pressure limit, so a small molecule at a reactor's pressure can be far slower, and a surface far faster. The rates aren't checked against measurements, and an error of 10 kJ/mol changes one 8-fold at 300 °C. The methods share their entropies, whose error can be tenfold too, and isn't in the spread.", "200 °C": {"log10_of_the_rate_per_s": {"ωB97M-V": -26.0, "PBE0-D3(BJ)": -26.1, "r²SCAN-D4": -26.7, "ωB97M(2)": -26.1, "CCSD(T)": -25.3}, "spread_across_methods_in_powers_of_ten": 1.4, "in_ωB97M-V": {"set_by": "the products' parting", "ΔH_kJ_per_mol": 380, "log10_of_the_prefactor_of_exp(−ΔH/RT)_per_s": 15.9}}, "300 °C": {"log10_of_the_rate_per_s": {"ωB97M-V": -18.8, "PBE0-D3(BJ)": -18.8, "r²SCAN-D4": -19.3, "ωB97M(2)": -18.8, "CCSD(T)": -18.1}, "spread_across_methods_in_powers_of_ten": 1.2, "in_ωB97M-V": {"set_by": "the products' parting", "ΔH_kJ_per_mol": 380, "log10_of_the_prefactor_of_exp(−ΔH/RT)_per_s": 15.9}}, "400 °C": {"log10_of_the_rate_per_s": {"ωB97M-V": -13.6, "PBE0-D3(BJ)": -13.7, "r²SCAN-D4": -14.1, "ωB97M(2)": -13.6, "CCSD(T)": -13.1}, "spread_across_methods_in_powers_of_ten": 1.0, "in_ωB97M-V": {"set_by": "the products' parting", "ΔH_kJ_per_mol": 380, "log10_of_the_prefactor_of_exp(−ΔH/RT)_per_s": 15.9}}}, "species": [{"species": "SnCl2", "name": "tin dichloride", "formula": "Cl2Sn", "spin": "singlet", "spins_tried": ["singlet", "triplet"], "starts_relaxed": {"by the learned potential": 14, "by DFT, until clearly higher": 6}, "in_PBE0-D3(BJ)": {"bonds_to_the_centre": [{"ligand": "Cl", "count": 2, "distances_Å": {"Sn–Cl": 2.364}, "bond_order": 0.95, "relaxed_force_constant_N_per_m": 193, "ligand's_intrinsic_charge_e": -0.39}], "angles_degrees": {"Cl–Sn–Cl": [98]}, "centre's_charge_e": {"intrinsic": 0.79, "Bader": 1.21}, "dipole_moment_D": 3.18, "highest_filled_level_eV": -8.05, "orbital_gap_eV": 4.89, "zero_point_energy_kJ_per_mol": 4.9, "entropy_at_298_K_J_per_mol_K": 305, "strongest_harmonic_infrared_bands_[cm⁻¹,km/mol]": [[120, 3], [339, 99], [357, 48]], "atoms_Å": "Sn 0.000 0.000 0.000; Cl -2.146 -0.925 0.359; Cl 0.854 -1.678 -1.430"}}, {"species": "SnCl", "name": "tin monochloride", "formula": "ClSn", "spin": "doublet", "⟨S²⟩_in_ωB97M-V": 0.753, "spins_tried": ["doublet", "quartet"], "starts_relaxed": {"by the learned potential": 18, "by DFT, until clearly higher": 2}, "in_PBE0-D3(BJ)": {"bonds_to_the_centre": [{"ligand": "Cl", "count": 1, "distances_Å": {"Sn–Cl": 2.369}, "bond_order": 1.02, "relaxed_force_constant_N_per_m": 193, "ligand's_intrinsic_charge_e": -0.39}], "centre's_charge_e": {"intrinsic": 0.39, "Bader": 0.62}, "centre's_intrinsic_spin_population": 0.96, "dipole_moment_D": 2.54, "highest_filled_level_eV": -5.0, "orbital_gap_eV": 1.83, "zero_point_energy_kJ_per_mol": 2.1, "entropy_at_298_K_J_per_mol_K": 253, "strongest_harmonic_infrared_bands_[cm⁻¹,km/mol]": [[347, 66]], "atoms_Å": "Sn 0.000 0.000 0.000; Cl -0.197 -2.346 0.257"}}, {"species": "Cl", "name": "chlorine atom", "formula": "Cl", "smiles": "[Cl]", "spin": "doublet", "⟨S²⟩_in_ωB97M-V": 0.752}], "run_times": ["search over shapes, conformers and spins, with the learned potential OrbMol-v2, 2 runs (2 to 3 atoms): 8 to 10 s each on 4 vCPUs (AMD EPYC, Intel Xeon).", "PBE0-D3(BJ) relaxations and vibrations, in the DFT code, 3 runs (1 to 3 atoms): 5 to 92 s each on 4 vCPUs (AMD EPYC, Intel Xeon).", "single points in four functionals, with PBE0's charges and bond orders, in the DFT code, 3 runs (1 to 3 atoms): 7 to 23 s each on 4 vCPUs (AMD EPYC, Intel Xeon).", "PBE0 single points without and with spin–orbit coupling, in the DFT code, 3 runs (2 to 3 atoms): 3 to 6 s each on 4 vCPUs (AMD EPYC).", "CCSD(T) in a triple-zeta basis, and MP2 in a quadruple-zeta one, in the DFT code (3 atoms): 8 s on 8 vCPUs (AMD EPYC).", "CCSD(T) in a triple-zeta basis, and MP2 in a quadruple-zeta one, in the DFT code, 2 runs (1 to 2 atoms): 4 to 9 s each on 4 vCPUs (AMD EPYC).", "PBE0-D3(BJ) single points of the two unrelaxed fragments, in the DFT code (2 atoms): 7 s on 4 vCPUs (AMD EPYC)."]}